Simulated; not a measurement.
{"formula": "FeAgZn", "space_group": "P4/nmm", "property": "magnetic moments under pressure", "method": {"name": "r²SCAN, from cells of slightly less and more volume with the shape and atoms relaxed, at 0 K", "program": "dft", "known_error": "In our tests of r²SCAN on three strongly magnetic metals, the net moment's fall with pressure was within 12% of the measured one in two of them, but three times too small in YFe₂, and in 29 crystals whose d ln m/d ln V was 1 or more, another meta-GGA found no magnetic order in half, and typically differed by a factor of two in the rest."}, "notes": ["The remaining notes are on the crystal's structure and ground state.", "r²SCAN puts the magnetic metals Cr, Fe and Co too low in energy beside many of their compounds, so one that has been made can seem unstable, most of all where that element is among its competing phases.", "r²SCAN can give a metal moments that are too large, or that the real one lacks, and can choose the wrong order."], "values": {"log_moment_slope_with_log_volume": 0.54, "hydrostatic_bulk_modulus_GPa": 116}, "structure": {"origin_choice": 2, "cell": {"a": 3, "c": 9.52}, "sites": [["Fe", "2c", 0.25, 0.25, 0.0626], ["Ag", "2c", 0.25, 0.25, 0.395], ["Zn", "2c", 0.25, 0.25, 0.783]], "relaxed_in": "r²SCAN", "starting_structure": "a calculated one from the Alexandria database"}, "ground_state": {"method": "r²SCAN", "program": "dft", "energy_above_hull_meV_per_atom": 51, "magnetic_order": "antiferromagnetic"}, "notes_on_the_results": {"notes": ["With 2% less and more volume (steps of 0.02 in ln V), and the shape and atoms relaxed, in the same magnetic order, the pressure changes by +2.44 and −2.20 GPa, which is a bulk modulus of 116 GPa. Each 1% of volume changes a by 0.32% and c by 0.36%.", "The integral of the spin density's size, which is 1.02 μB per atom, changes by −1.12% when squeezed and by +1.06% when stretched, so d ln m/d ln V is 0.54."]}, "run_times": {"this_property": ["r²SCAN relaxation in a fixed cell, 7 runs (12 atoms, 576 k-points, spin-polarised): from 9 s (1 step) to 35 s (4 steps) on 16 vCPUs, summing to 2.1 min."]}}